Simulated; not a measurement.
{"formula": "PrCo2In", "space_group": "Pmma", "property": "magnetic moments under pressure", "method": {"name": "r²SCAN, from cells of slightly less and more volume with the shape and atoms relaxed, at 0 K", "program": "our DFT code", "known_error": "In our tests of r²SCAN on three strongly magnetic metals, the net moment's fall with pressure was within 12% of the measured one in two of them, but three times too small in YFe₂, and in 29 crystals whose d ln m/d ln V was 1 or more, another meta-GGA found no magnetic order in half, and typically differed by a factor of two in the rest; none of those tests used our PAW files with 4f in the core."}, "notes": ["The remaining notes are on the crystal's structure and ground state.", "Pr is calculated as trivalent, with its 4f electrons held in the core, so their moment and levels are left out. Its PAW file is pslibrary's, regenerated with an added f projector that was set by agreement with VASP.", "r²SCAN puts the magnetic metals Cr, Fe and Co too low in energy beside many of their compounds, so one that has been made can seem unstable, most of all where that element is among its competing phases.", "r²SCAN can give a metal moments that are too large, or that the real one lacks, and can choose the wrong order."], "caution": "Some of these results are doubtful; see the notes after them.", "values": {"log_moment_slope_with_log_volume": 0.6, "hydrostatic_bulk_modulus_GPa": 80.8}, "structure": {"cell": {"a": 5.172, "b": 4.034, "c": 7.543}, "sites": [["Pr", "2e", 0.25, 0, 0.3015], ["Co", "2b", 0, 0.5, 0], ["Co", "2e", 0.25, 0, 0.9304], ["In", "2f", 0.25, 0.5, 0.6714]], "relaxed_in": "r²SCAN", "starting_structure": "a calculated one from the Materials Project"}, "ground_state": {"method": "r²SCAN", "program": "our DFT code", "energy_above_hull_meV_per_atom": 89, "magnetic_order_without_4f_moments": "ferromagnetic", "kind_of_order_is_decided_in_this_method": false}, "notes_on_the_results": {"notes": ["With 2% less and more volume (steps of 0.02 in ln V), and the shape and atoms relaxed, in the same magnetic order, the pressure changes by +1.69 and −1.54 GPa, which is a bulk modulus of 80.8 GPa. Each 1% of volume changes a by 0.34%, b by 0.22% and c by 0.44%.", "The integral of the spin density's size, which is 1.14 μB per atom, changes by −1.28% when squeezed and by +1.13% when stretched, so d ln m/d ln V is 0.60. The net moment changes by −0.039 and +0.029 μB per formula unit.", "Its elastic constants didn't settle whether the structure is mechanically stable, and these results are for it with its symmetry kept.", "The remaining notes are on the crystal's structure and ground state.", "The magnetic order is undecided, since the lowest states are too close to rank with confidence."]}, "run_times": {"this_property": ["Our DFT code, r²SCAN relaxation in a fixed cell, 6 runs (8 atoms, 560 k-points, spin-polarised): from 25 s (2 steps) to 43 s (4 steps) on 16 vCPUs (AMD EPYC), summing to 3.5 min."]}}